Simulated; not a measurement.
{"formula": "Ba7Ta3O15", "space_group": "P1", "property": "electric field gradients and quadrupole couplings", "method": {"name": "r²SCAN", "program": "dft", "known_error": "In our tests on 74 crystals, none a known magnet or with a U, 83 quadrupole couplings lay typically 10% from the measured ones, but small ones can be far off, and in four salts with nearly degenerate d orbitals Fe's Mössbauer splittings were mostly 1.6 to 3 times too large."}, "notes": ["The gradients are for atoms at rest. Vzz is the tensor's principal value of largest size. A coupling is the size of eQVzz/h, for the isotope's tabulated quadrupole moment Q (Stone, IAEA, INDC(NDS)-0833, 2021). A site's number counts its element's sites in the structure's order.", "Spin–orbit coupling is left out, which can move the gradients at and beside Ta. In our tests it moved some heavy elements' by next to nothing, and Bi's in Bi₂Se₃ by over half.", "The gradients are those of the magnetic state, whose order, uneven filling of the orbitals or slight distortion can give a site a gradient or an asymmetry that the structure's symmetry forbids. Where it makes a site's atoms differ, the largest is given. An NQR line leaves out the hyperfine field of that order, which would split it.", "The remaining notes are on the crystal's structure and ground state.", "Where the moments lie on non-metals, the gap in r²SCAN can be far narrower than a hybrid functional's.", "r²SCAN can choose the wrong magnetic order, or give one to a crystal that really has none."], "caution": "Some of these results are doubtful; see the notes after them.", "values": {"sites": {"Ba1": {"Vzz_1e21_V_per_m2": 9.15, "asymmetry": 0.44, "isotope": "137Ba", "quadrupole_coupling_size_MHz": 52.2, "highest_NQR_line_MHz": 26.9}, "Ba2": {"Vzz_1e21_V_per_m2": 10.8, "asymmetry": 0.78, "isotope": "137Ba", "quadrupole_coupling_size_MHz": 61.4, "highest_NQR_line_MHz": 33.7}, "Ba3": {"Vzz_1e21_V_per_m2": -11.9, "asymmetry": 0.42, "isotope": "137Ba", "quadrupole_coupling_size_MHz": 67.8, "highest_NQR_line_MHz": 34.9}, "Ba4": {"Vzz_1e21_V_per_m2": -9.64, "asymmetry": 0.96, "isotope": "137Ba", "quadrupole_coupling_size_MHz": 55.0, "highest_NQR_line_MHz": 31.5}, "Ba5": {"Vzz_1e21_V_per_m2": 6.68, "asymmetry": 0.94, "isotope": "137Ba", "quadrupole_coupling_size_MHz": 38.1, "highest_NQR_line_MHz": 21.7}, "Ba6": {"Vzz_1e21_V_per_m2": 11.2, "asymmetry": 0.62, "isotope": "137Ba", "quadrupole_coupling_size_MHz": 64.0, "highest_NQR_line_MHz": 34.0}, "Ba7": {"Vzz_1e21_V_per_m2": -12.1, "asymmetry": 0.9, "isotope": "137Ba", "quadrupole_coupling_size_MHz": 69.2, "highest_NQR_line_MHz": 39.0}, "Ba8": {"Vzz_1e21_V_per_m2": -5.55, "asymmetry": 0.69, "isotope": "137Ba", "quadrupole_coupling_size_MHz": 31.7, "highest_NQR_line_MHz": 17.0}, "Ba9": {"Vzz_1e21_V_per_m2": -10.9, "asymmetry": 0.94, "isotope": "137Ba", "quadrupole_coupling_size_MHz": 61.9, "highest_NQR_line_MHz": 35.2}, "Ba10": {"Vzz_1e21_V_per_m2": 4.17, "asymmetry": 0.5, "isotope": "137Ba", "quadrupole_coupling_size_MHz": 23.8, "highest_NQR_line_MHz": 12.4}, "Ba11": {"Vzz_1e21_V_per_m2": 9.49, "asymmetry": 0.66, "isotope": "137Ba", "quadrupole_coupling_size_MHz": 54.1, "highest_NQR_line_MHz": 29.0}, "Ba12": {"Vzz_1e21_V_per_m2": 11.8, "asymmetry": 0.6, "isotope": "137Ba", "quadrupole_coupling_size_MHz": 67.6, "highest_NQR_line_MHz": 35.8}, "Ba13": {"Vzz_1e21_V_per_m2": 9.84, "asymmetry": 0.89, "isotope": "137Ba", "quadrupole_coupling_size_MHz": 56.2, "highest_NQR_line_MHz": 31.5}, "Ba14": {"Vzz_1e21_V_per_m2": 14.4, "asymmetry": 0.64, "isotope": "137Ba", "quadrupole_coupling_size_MHz": 82.4, "highest_NQR_line_MHz": 43.9}, "Ta1": {"Vzz_1e21_V_per_m2": 36.0, "asymmetry": 0.22, "isotope": "181Ta", "quadrupole_coupling_size_MHz": 2756, "highest_NQR_line_MHz": 588}, "Ta2": {"Vzz_1e21_V_per_m2": 25.2, "asymmetry": 0.35, "isotope": "181Ta", "quadrupole_coupling_size_MHz": 1933, "highest_NQR_line_MHz": 409}, "Ta3": {"Vzz_1e21_V_per_m2": 30.8, "asymmetry": 0.36, "isotope": "181Ta", "quadrupole_coupling_size_MHz": 2363, "highest_NQR_line_MHz": 500}, "Ta4": {"Vzz_1e21_V_per_m2": 26.2, "asymmetry": 0.55, "isotope": "181Ta", "quadrupole_coupling_size_MHz": 2010, "highest_NQR_line_MHz": 417}, "Ta5": {"Vzz_1e21_V_per_m2": 35.1, "asymmetry": 0.1, "isotope": "181Ta", "quadrupole_coupling_size_MHz": 2693, "highest_NQR_line_MHz": 576}, "Ta6": {"Vzz_1e21_V_per_m2": 57.6, "asymmetry": 0.04, "isotope": "181Ta", "quadrupole_coupling_size_MHz": 4418, "highest_NQR_line_MHz": 946}, "O1": {"Vzz_1e21_V_per_m2": 2.06, "asymmetry": 0.2, "Vzz_axis": "at 70° to its shortest bond (to Ta)", "isotope": "17O", "quadrupole_coupling_size_MHz": 1.27, "highest_NQR_line_MHz": 0.379}, "O2": {"Vzz_1e21_V_per_m2": -1.6, "asymmetry": 0.74, "Vzz_axis": "at 42° to its shortest bond (to Ta)", "isotope": "17O", "quadrupole_coupling_size_MHz": 0.988, "highest_NQR_line_MHz": 0.273}, "O3": {"Vzz_1e21_V_per_m2": 11.1, "asymmetry": 0.1, "Vzz_axis": "towards a neighbouring O", "isotope": "17O", "quadrupole_coupling_size_MHz": 6.9, "highest_NQR_line_MHz": 2.06}, "O4": {"Vzz_1e21_V_per_m2": 2.44, "asymmetry": 0.17, "Vzz_axis": "along a (towards a neighbouring Ta)", "isotope": "17O", "quadrupole_coupling_size_MHz": 1.51, "highest_NQR_line_MHz": 0.451}, "O5": {"Vzz_1e21_V_per_m2": -1.65, "asymmetry": 0.32, "Vzz_axis": "at 24° to its shortest bond (to Ta)", "isotope": "17O", "quadrupole_coupling_size_MHz": 1.02, "highest_NQR_line_MHz": 0.301}, "O6": {"Vzz_1e21_V_per_m2": 2.11, "asymmetry": 0.79, "Vzz_axis": "at 80° to its shortest bond (to Ta)", "isotope": "17O", "quadrupole_coupling_size_MHz": 1.31, "highest_NQR_line_MHz": 0.358}, "O7": {"Vzz_1e21_V_per_m2": 1.8, "asymmetry": 0.18, "Vzz_axis": "at 23° to its shortest bond (to Ta)", "isotope": "17O", "quadrupole_coupling_size_MHz": 1.12, "highest_NQR_line_MHz": 0.333}, "O8": {"Vzz_1e21_V_per_m2": 1.62, "asymmetry": 0.69, "Vzz_axis": "at 79° to its shortest bond (to Ta)", "isotope": "17O", "quadrupole_coupling_size_MHz": 1.0, "highest_NQR_line_MHz": 0.279}, "O9": {"Vzz_1e21_V_per_m2": 1.69, "asymmetry": 0.85, "Vzz_axis": "along a", "isotope": "17O", "quadrupole_coupling_size_MHz": 1.04, "highest_NQR_line_MHz": 0.283}, "O10": {"Vzz_1e21_V_per_m2": 1.93, "asymmetry": 0.65, "Vzz_axis": "at 78° to its shortest bond (to Ta)", "isotope": "17O", "quadrupole_coupling_size_MHz": 1.19, "highest_NQR_line_MHz": 0.335}, "O11": {"Vzz_1e21_V_per_m2": 2.53, "asymmetry": 0.45, "Vzz_axis": "at 74° to its shortest bond (to Ta)", "isotope": "17O", "quadrupole_coupling_size_MHz": 1.57, "highest_NQR_line_MHz": 0.453}, "O12": {"Vzz_1e21_V_per_m2": 2.16, "asymmetry": 0.16, "Vzz_axis": "at 19° to its shortest bond (to Ta)", "isotope": "17O", "quadrupole_coupling_size_MHz": 1.33, "highest_NQR_line_MHz": 0.398}, "O13": {"Vzz_1e21_V_per_m2": 2.16, "asymmetry": 0.39, "Vzz_axis": "at 22° to its shortest bond (to Ta)", "isotope": "17O", "quadrupole_coupling_size_MHz": 1.34, "highest_NQR_line_MHz": 0.39}, "O14": {"Vzz_1e21_V_per_m2": 13.9, "asymmetry": 0.23, "Vzz_axis": "towards a neighbouring O", "isotope": "17O", "quadrupole_coupling_size_MHz": 8.59, "highest_NQR_line_MHz": 2.55}, "O15": {"Vzz_1e21_V_per_m2": 1.91, "asymmetry": 0.82, "Vzz_axis": "at 71° to its shortest bond (to Ta)", "isotope": "17O", "quadrupole_coupling_size_MHz": 1.18, "highest_NQR_line_MHz": 0.323}, "O16": {"Vzz_1e21_V_per_m2": 1.6, "asymmetry": 0.44, "Vzz_axis": "at 85° to its shortest bond (to Ta)", "isotope": "17O", "quadrupole_coupling_size_MHz": 0.991, "highest_NQR_line_MHz": 0.287}, "O17": {"Vzz_1e21_V_per_m2": 1.97, "asymmetry": 0.38, "Vzz_axis": "at 29° to its shortest bond (to Ta)", "isotope": "17O", "quadrupole_coupling_size_MHz": 1.22, "highest_NQR_line_MHz": 0.356}, "O18": {"Vzz_1e21_V_per_m2": -1.72, "asymmetry": 0.97, "Vzz_axis": "at 28° to its shortest bond (to Ta)", "isotope": "17O", "quadrupole_coupling_size_MHz": 1.06, "highest_NQR_line_MHz": 0.282}, "O19": {"Vzz_1e21_V_per_m2": -0.22, "asymmetry": 0.41, "Vzz_axis": "at 81° to its shortest bond (to Ta)", "isotope": "17O", "quadrupole_coupling_size_MHz": 0.139, "highest_NQR_line_MHz": 0.04}, "O20": {"Vzz_1e21_V_per_m2": 13.3, "asymmetry": 0.23, "Vzz_axis": "at 68° to its shortest bond (to Ta)", "isotope": "17O", "quadrupole_coupling_size_MHz": 8.26, "highest_NQR_line_MHz": 2.45}, "O21": {"Vzz_1e21_V_per_m2": -1.41, "asymmetry": 0.57, "Vzz_axis": "at 27° to its shortest bond (to Ta)", "isotope": "17O", "quadrupole_coupling_size_MHz": 0.873, "highest_NQR_line_MHz": 0.248}, "O22": {"Vzz_1e21_V_per_m2": 10.7, "asymmetry": 0.05, "Vzz_axis": "at 67° to its shortest bond (to Ta)", "isotope": "17O", "quadrupole_coupling_size_MHz": 6.65, "highest_NQR_line_MHz": 2.0}, "O23": {"Vzz_1e21_V_per_m2": -1.13, "asymmetry": 0.67, "Vzz_axis": "at 44° to its shortest bond (to Ta)", "isotope": "17O", "quadrupole_coupling_size_MHz": 0.697, "highest_NQR_line_MHz": 0.195}, "O24": {"Vzz_1e21_V_per_m2": 2.08, "asymmetry": 0.44, "Vzz_axis": "at 75° to its shortest bond (to Ta)", "isotope": "17O", "quadrupole_coupling_size_MHz": 1.29, "highest_NQR_line_MHz": 0.373}, "O25": {"Vzz_1e21_V_per_m2": 2.17, "asymmetry": 0.29, "Vzz_axis": "at 72° to its shortest bond (to Ta)", "isotope": "17O", "quadrupole_coupling_size_MHz": 1.34, "highest_NQR_line_MHz": 0.397}, "O26": {"Vzz_1e21_V_per_m2": 1.46, "asymmetry": 0.57, "Vzz_axis": "at 86° to its shortest bond (to Ta)", "isotope": "17O", "quadrupole_coupling_size_MHz": 0.902, "highest_NQR_line_MHz": 0.256}, "O27": {"Vzz_1e21_V_per_m2": 1.45, "asymmetry": 0.75, "Vzz_axis": "at 79° to its shortest bond (to Ta)", "isotope": "17O", "quadrupole_coupling_size_MHz": 0.898, "highest_NQR_line_MHz": 0.247}, "O28": {"Vzz_1e21_V_per_m2": 1.82, "asymmetry": 0.91, "Vzz_axis": "at 74° to its shortest bond (to Ta)", "isotope": "17O", "quadrupole_coupling_size_MHz": 1.13, "highest_NQR_line_MHz": 0.302}, "O29": {"Vzz_1e21_V_per_m2": 1.18, "asymmetry": 0.62, "Vzz_axis": "along a", "isotope": "17O", "quadrupole_coupling_size_MHz": 0.731, "highest_NQR_line_MHz": 0.206}, "O30": {"Vzz_1e21_V_per_m2": 2.14, "asymmetry": 0.13, "Vzz_axis": "at 71° to its shortest bond (to Ta)", "isotope": "17O", "quadrupole_coupling_size_MHz": 1.32, "highest_NQR_line_MHz": 0.396}}}, "structure": {"cell": {"a": 9.007, "b": 10.622, "c": 10.641, "alpha": 79.57, "beta": 64.62, "gamma": 64.59}, "sites": [["Ba", "1a", 0, 0, 0], ["Ba", "1a", -0.0202, 0.9268, 0.6556], ["Ba", "1a", 0.0643, 0.1371, 0.2728], ["Ba", "1a", 0.1602, 0.332, 0.84], ["Ba", "1a", 0.1733, 0.4689, 0.1727], ["Ba", "1a", 0.2986, 0.5133, 0.4324], ["Ba", "1a", 0.3932, 0.7207, 0.0558], ["Ba", "1a", 0.4093, 0.9215, 0.6488], ["Ba", "1a", 0.5027, 0.1258, 0.2655], ["Ba", "1a", 0.6323, 0.1729, 0.5311], ["Ba", "1a", 0.6625, 0.3238, 0.856], ["Ba", "1a", 0.7265, 0.5164, 0.4435], ["Ba", "1a", 0.8129, 0.6518, 0.7078], ["Ba", "1a", 0.8212, 0.7292, 0.0651], ["Ta", "1a", 0.0886, 0.2238, 0.5696], ["Ta", "1a", 0.312, 0.6158, 0.7481], ["Ta", "1a", 0.4059, 0.8236, 0.3522], ["Ta", "1a", 0.4842, 0.0419, 0.958], ["Ta", "1a", 0.7188, 0.4259, 0.1355], ["Ta", "1a", 0.9345, 0.8238, 0.3555], ["O", "1a", 0.0444, 0.757, 0.1625], ["O", "1a", 0.0629, 0.0976, 0.7326], ["O", "1a", 0.1309, 0.5811, 0.708], ["O", "1a", 0.14, 0.826, 0.3619], ["O", "1a", 0.1539, 0.2983, 0.3801], ["O", "1a", 0.1444, 0.792, 0.8286], ["O", "1a", 0.2495, 0.0081, 0.4444], ["O", "1a", 0.3347, -0.025, 0.9274], ["O", "1a", 0.2962, 0.5026, 0.9052], ["O", "1a", 0.3294, 0.1886, 0.557], ["O", "1a", 0.3234, 0.1962, 0.0821], ["O", "1a", 0.3462, 0.7317, 0.5378], ["O", "1a", 0.4271, 0.9153, 0.166], ["O", "1a", 0.4283, 0.444, 0.6239], ["O", "1a", 0.4964, 0.4307, 0.1338], ["O", "1a", 0.5231, 0.1556, 0.8021], ["O", "1a", 0.5175, 0.6407, 0.2605], ["O", "1a", 0.5368, 0.6213, 0.7149], ["O", "1a", 0.6174, 0.8238, 0.3449], ["O", "1a", 0.7063, 0.8659, 0.8731], ["O", "1a", 0.6578, 0.3495, 0.3242], ["O", "1a", 0.6949, 0.0293, 0.9948], ["O", "1a", 0.7335, 0.5574, 0.9745], ["O", "1a", 0.7642, 0.8891, 0.547], ["O", "1a", 0.8335, 0.0135, 0.2883], ["O", "1a", 0.8809, 0.2655, 0.0267], ["O", "1a", 0.8954, 0.4684, 0.1641], ["O", "1a", 0.8858, 0.209, 0.5529], ["O", "1a", 0.9556, 0.3857, 0.6783], ["O", "1a", 0.9594, 0.6332, 0.4192]], "relaxed_in": "r²SCAN", "starting_structure": "a guess, made by putting other elements into another crystal's structure, and relaxing or resizing it with learned potentials"}, "ground_state": {"method": "r²SCAN", "program": "dft", "energy_above_hull_meV_per_atom": 21, "magnetic_order": "ferromagnetic", "kind_of_order_is_decided_in_this_method": false}, "notes_on_the_results": {"notes": ["By Löwdin's projections, O14's p orbital along the axis of Vzz holds 1.32 electrons, and the two across it 1.73 each on average; O20's p orbital along the axis of Vzz holds 1.33 electrons, and the two across it 1.73 each on average; O3's p orbital along the axis of Vzz holds 1.38 electrons, and the two across it 1.71 each on average. These counts move charge from anions to cations, so they compare only between sites with like neighbours, and to about 0.03 electron. In our tests such counts followed large changes of a gradient, but not always those of about 10%.", "Where the asymmetry is near 1, Vzz's sign and axis say little.", "The remaining notes are on the crystal's structure and ground state.", "The crystal's relaxation moved far from the starting structure.", "The magnetic order is undecided, since the lowest states are too close to rank with confidence."]}, "run_times": {"this_property": ["r²SCAN single point with electric field gradients (50 atoms, 4×4×4 k-mesh, spin-polarised): 5.4 min on 16 vCPUs (AMD EPYC).", "r²SCAN single point (50 atoms, 4×4×4 k-mesh, spin-polarised): 7.4 min on 16 vCPUs (AMD EPYC).", "Together these used 3.4 vCPU-hours."]}}